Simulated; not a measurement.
{"formula": "ScCrRh4Ga2", "space_group": "P4/mmm", "property": "magnetic moments under pressure", "method": {"name": "r²SCAN, from cells of slightly less and more volume with the shape and atoms relaxed, at 0 K", "program": "dft", "known_error": "In our tests of r²SCAN on three strongly magnetic metals, the net moment's fall with pressure was within 12% of the measured one in two of them, but three times too small in YFe₂, and in 29 crystals whose d ln m/d ln V was 1 or more, another meta-GGA found no magnetic order in half, and typically differed by a factor of two in the rest."}, "notes": ["The remaining notes are on the crystal's structure and ground state.", "r²SCAN can give a metal moments that are too large, or that the real one lacks, and can choose the wrong order."], "structure": {"cell": {"a": 4.318, "c": 6.088}, "sites": [["Sc", "1a", 0, 0, 0], ["Cr", "1d", 0.5, 0.5, 0.5], ["Rh", "4i", 0, 0.5, 0.2595], ["Ga", "1b", 0, 0, 0.5], ["Ga", "1c", 0.5, 0.5, 0]], "relaxed_in": "r²SCAN", "starting_structure": "a calculated one from the Open Quantum Materials Database"}, "values": {"log_moment_slope_with_log_volume": 0.73, "hydrostatic_bulk_modulus_GPa": 192}, "ground_state": {"method": "r²SCAN", "program": "dft", "energy_above_hull_meV_per_atom": 0, "magnetic_order": "antiferromagnetic"}, "notes_on_the_results": {"notes": ["With 2% less and more volume (steps of 0.02 in ln V), and the shape and atoms relaxed, in the same magnetic order, the pressure changes by +4.03 and −3.66 GPa, which is a bulk modulus of 192 GPa. Each 1% of volume changes a by 0.33% and c by 0.33%.", "The integral of the spin density's size, which is 0.46 μB per atom, changes by −1.45% when squeezed and by +1.46% when stretched, so d ln m/d ln V is 0.73."]}, "run_times": {"this_property": ["r²SCAN relaxation in a fixed cell, 8 runs (16 atoms, 384 k-points, spin-polarised): from 31 s (1 step) to 60 s (3 steps) on 16 vCPUs (AMD EPYC), summing to 5.4 min."]}}